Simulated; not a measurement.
{"material": "amorphous SiO₂/largely crystalline HfO₂ with an oxide layer of 75% Al and 25% Ag", "family": "dipole layers between amorphous silica and largely crystalline hafnia", "design": {"dopant": "Al", "codopant": "Ag", "share": 25}, "added_cations_1e14_per_cm2": {"Ag": 1.81, "Al": 5.44}, "method": "Learned potentials made this structure. NEP89 quenched the two films, and PET-MAD relaxed them, and then, with every mass set to 25 u, melted the middle of the stack at 5000 K, held it at 3200 K for 4.5 ps, cooled it to 1400 K in 9 ps and then to 100 K, and relaxed it. r²SCAN at 500 eV (PAW, Γ point, dipole correction) then relaxed it for up to 12 steps, towards 0.12 eV/Å. Atoms tagged 0 stayed where the potentials put them, and those tagged 2 moved as one body. The undoped stacks' and crystalline oxides' values were calculated beforehand in the DFT code, with the same PAW files. A threshold shift is the vacuum step of a blank, which is the same stack with a layer of HfO₂, less this stack's.", "check_against_measurements": "This method missed its check: for six elements, differences between mean shifts were 0.32 V off, where 0.25 was allowed and predicting no change gives 0.44. That supports a large change's direction, and not its size. The other quantities are unchecked. No measured shift was compared for Ag. Measured with Al alone, in other stacks: +40 mV for each 10¹⁴/cm² (Suarez-Segovia et al., IEEE Electron Device Letters), and +0.12 V for 0.56 nm of its oxide (Zheng et al., IEEE Transactions on Electron Devices, 2022).", "limits": "There is no silicon channel, gate metal or fixed charge, and the layer was put at the interface by hand. The potentials have no explicit long-range electrostatics. PET-MAD's energies favour large dipoles more than r²SCAN's do, so it probably exaggerates differences between layers. The slab's free faces can set its gap. The melt's height is fixed by an assumed volume for each oxide, which the added thickness mostly repeats.", "note": "This is one small glass. Its step scatters from glass to glass by 0.6 to 1.2 V, depending on the layer, so only the mean of many is a prediction. A state's shares are as the DFT code divides it among the atoms, and another division would give other shares.", "zero_of_the_shifts": "The blank only adds HfO₂ to HfO₂, which should shift nothing, yet its vacuum step lies 0.26 ± 0.05 V from that of the stack with no layer, for an unknown cause. So the zero of these shifts is unsure by about that much, and those from the blank were mostly more negative than the measured ones.", "threshold_shift_of_all_cells_V": {"mean": -0.353, "standard_error": 0.078, "cells": 125, "mean_from_the_stack_with_no_layer": -0.095}, "r2SCAN": {"vacuum_step_hafnia_less_silica_eV": -0.7, "slab_gap_eV": 3.657, "highest_filled_state_shares": {"Si": 0.0, "O": 0.93, "Hf": 0.04, "Al": 0.0, "Ag": 0.02}, "lowest_empty_state_shares": {"Si": 0.04, "O": 0.47, "Hf": 0.12, "Al": 0.01, "Ag": 0.37}, "threshold_shift_V": -0.78, "largest_force_left_eV_per_angstrom": 0.432, "dopants": {"Ag": {"effective_coordination_number": 3.62, "oxygen_bond_angstrom": 2.337, "share_of_its_oxygens_on_Si": 0.86, "share_of_its_oxygens_on_Hf": 0.43}, "Al": {"effective_coordination_number": 4.2, "oxygen_bond_angstrom": 1.802, "share_of_its_oxygens_on_Si": 0.27, "share_of_its_oxygens_on_Hf": 0.68}}, "Si_O_Si_bridges": 41, "oxygens_on_one_Si": 14, "O_O_bonds": 0}, "structure_from_the_learned_potentials": {"cell_angstrom": [10.5, 10.5, 29.0], "elements": "Si O Si O O O O O O Si O O Si O O O Si O O O Si O O O Si O O O O O Si O Si Si Si Si Si Si O O O O O Si Si O O O Si O O Si O Si Si O O Si O Si O O O O Si O O O O O Si O O Hf O O O O O O O O Hf Hf O Hf O O Hf O O O O O O O O O Hf Hf Hf Hf Hf Hf Hf O Hf O O O O O Hf Hf Hf Hf O O O Hf O O O Hf O O O Hf O O O O O Hf Hf O O O O Hf O Hf O O Al Ag O O Al O O Al O Ag O O Al Al O O Al O", "tags": "001010011000010001111111000001010000111000110110110101100110010001101110211221221112112121212112221212111221111211212211222211222212122112121221111111111111111111", "positions_angstrom": [[4.132, 8.754, 6.199], [2.688, 8.373, 5.497], [10.307, 0.762, 14.753], [7.721, 10.191, 6.56], [8.696, 1.16, 14.649], [3.812, 10.216, 6.807], [1.936, 1.716, 6.317], [3.867, 3.052, 10.398], [4.353, 8.554, 12.498], [5.612, 3.394, 6.911], [0.353, 2.418, 8.407], [10.269, 0.332, 6.913], [8.254, 7.881, 8.734], [9.165, 2.719, 10.58], [8.756, 3.938, 8.169], [3.432, 5.638, 8.617], [9.342, 2.672, 9.0], [1.585, 1.661, 10.939], [9.92, 5.024, 11.282], [6.142, 1.691, 10.42], [4.684, 8.25, 10.941], [6.192, 4.31, 10.805], [3.666, 8.806, 17.337], [1.487, 6.389, 10.39], [0.407, 1.832, 6.869], [3.043, 1.366, 8.586], [9.001, 9.326, 8.717], [4.945, 4.82, 6.487], [0.233, 7.231, 5.818], [1.126, 5.933, 13.095], [9.237, 6.753, 6.257], [3.44, 8.042, 9.948], [8.638, 3.799, 6.542], [2.546, 6.866, 9.242], [3.883, 5.871, 7.062], [1.753, 7.31, 6.344], [0.466, 6.208, 11.653], [1.657, 1.501, 18.637], [3.878, 0.563, 11.045], [9.83, 2.774, 6.041], [2.514, 5.866, 6.167], [5.71, 3.415, 8.515], [0.229, 3.068, 12.707], [1.269, 1.833, 12.555], [7.04, 8.724, 6.341], [5.644, 5.261, 13.186], [0.476, 0.578, 13.253], [8.46, 1.379, 8.522], [5.462, 3.117, 10.042], [0.662, 1.892, 15.514], [4.424, 7.41, 7.087], [8.37, 7.482, 11.806], [5.634, 8.903, 5.537], [6.129, 5.626, 11.697], [9.439, 3.6, 11.905], [9.16, 6.843, 7.88], [8.917, 5.226, 5.829], [3.019, 1.651, 10.192], [7.983, 7.501, 10.241], [3.354, 1.25, 7.018], [6.888, 8.104, 7.862], [8.152, 3.524, 12.899], [7.098, 3.296, 6.245], [4.581, 2.198, 6.506], [8.854, 0.055, 7.672], [2.609, 2.187, 13.362], [9.978, 7.506, 11.906], [1.863, 7.658, 7.964], [7.661, 6.031, 12.198], [5.748, 9.46, 10.559], [5.494, 0.442, 11.213], [8.114, 7.74, 5.594], [9.317, 1.438, 23.449], [5.89, 8.883, 13.69], [2.028, 2.821, 17.76], [6.508, 1.436, 23.499], [9.318, 4.94, 23.446], [8.076, 8.421, 19.798], [1.578, 3.187, 21.687], [4.073, 8.436, 23.45], [8.646, 5.755, 14.742], [6.535, 3.721, 14.97], [5.166, 3.719, 16.633], [0.112, 10.185, 23.076], [5.45, 7.695, 15.17], [3.756, 10.114, 19.145], [4.068, 1.443, 23.445], [5.305, 2.835, 18.564], [7.945, 1.437, 21.976], [6.029, 0.535, 12.769], [4.109, 6.686, 21.49], [3.041, 8.408, 19.858], [9.324, 8.438, 23.449], [1.408, 4.693, 16.086], [8.151, 4.866, 19.927], [4.065, 4.94, 23.45], [6.507, 4.936, 23.5], [4.103, 3.194, 21.49], [6.859, 1.683, 14.504], [5.362, 6.687, 23.076], [0.612, 6.179, 15.014], [2.696, 4.938, 21.974], [9.408, 3.37, 19.309], [7.185, 6.502, 19.265], [3.898, 6.621, 19.119], [6.828, 3.187, 21.686], [0.115, 6.687, 23.071], [3.665, 2.934, 15.703], [5.536, 10.393, 18.346], [0.319, 4.492, 18.733], [2.829, 1.403, 19.824], [9.354, 3.186, 21.492], [1.662, 8.376, 17.171], [5.669, 8.806, 16.796], [7.945, 4.937, 21.975], [6.966, 1.498, 18.154], [9.357, 10.186, 21.492], [1.258, 4.938, 23.497], [8.306, 10.478, 17.643], [9.25, 10.102, 19.408], [1.258, 1.436, 23.503], [6.514, 8.438, 23.501], [6.831, 10.186, 21.684], [5.357, 3.187, 23.074], [3.948, 5.082, 17.5], [6.146, 1.83, 16.355], [6.833, 6.688, 21.689], [5.365, 10.185, 23.074], [1.581, 10.188, 21.687], [4.108, 10.184, 21.493], [2.124, 0.104, 17.905], [9.358, 6.688, 21.489], [8.228, 2.962, 17.805], [2.7, 8.438, 21.976], [2.694, 1.438, 21.976], [8.07, 1.332, 19.896], [2.015, 6.663, 18.121], [1.584, 6.689, 21.682], [9.992, 7.286, 16.377], [0.108, 3.186, 23.076], [0.136, 1.443, 19.191], [7.949, 8.437, 21.977], [1.264, 8.436, 23.499], [2.972, 4.768, 19.772], [4.565, 3.852, 19.794], [3.854, 0.792, 14.529], [5.506, 5.352, 19.726], [10.414, 9.065, 18.163], [8.322, 6.666, 16.198], [5.592, 7.599, 18.5], [7.702, 8.344, 16.335], [9.255, 9.151, 16.709], [7.629, 8.515, 12.78], [4.019, 3.817, 13.256], [5.443, 6.814, 10.898], [1.86, 7.593, 15.401], [1.915, 4.805, 18.046], [1.909, 2.98, 15.948], [10.357, 9.867, 15.566], [7.481, 5.866, 17.458], [7.403, 4.837, 13.853], [5.811, 10.273, 15.163]]}, "structure_after_r2SCAN": {"cell_angstrom": [10.5, 10.5, 29.0], "elements": "Si O Si O O O O O O Si O O Si O O O Si O O O Si O O O Si O O O O O Si O Si Si Si Si Si Si O O O O O Si Si O O O Si O O Si O Si Si O O Si O Si O O O O Si O O O O O Si O O Hf O O O O O O O O Hf Hf O Hf O O Hf O O O O O O O O O Hf Hf Hf Hf Hf Hf Hf O Hf O O O O O Hf Hf Hf Hf O O O Hf O O O Hf O O O Hf O O O O O Hf Hf O O O O Hf O Hf O O Al Ag O O Al O O Al O Ag O O Al Al O O Al O", "tags": "001010011000010001111111000001010000111000110110110101100110010001101110211221221112112121212112221212111221111211212211222211222212122112121221111111111111111111", "positions_angstrom": [[4.132, 8.754, 6.199], [2.688, 8.373, 5.497], [10.747, 0.291, 14.642], [7.721, 10.191, 6.56], [9.199, 0.766, 14.335], [3.812, 10.216, 6.807], [1.936, 1.716, 6.317], [4.009, 3.003, 10.428], [4.444, 8.455, 12.572], [5.612, 3.394, 6.911], [0.353, 2.418, 8.407], [10.269, 0.332, 6.913], [8.254, 7.881, 8.734], [9.201, 2.678, 10.57], [8.756, 3.938, 8.169], [3.432, 5.638, 8.617], [9.342, 2.672, 9.0], [1.76, 1.822, 11.041], [10.144, 4.789, 11.524], [6.204, 1.552, 10.349], [4.715, 8.132, 11.0], [6.359, 4.187, 10.764], [4.649, 8.366, 17.398], [1.495, 6.259, 10.321], [0.407, 1.832, 6.869], [3.043, 1.366, 8.586], [9.001, 9.326, 8.717], [4.945, 4.82, 6.487], [0.233, 7.231, 5.818], [1.594, 5.816, 13.004], [9.237, 6.753, 6.257], [3.438, 7.978, 10.036], [8.638, 3.799, 6.542], [2.546, 6.866, 9.242], [3.883, 5.871, 7.062], [1.753, 7.31, 6.344], [0.661, 6.032, 11.702], [2.571, 0.937, 18.592], [3.94, 0.517, 11.056], [9.83, 2.774, 6.041], [2.514, 5.866, 6.167], [5.71, 3.415, 8.515], [0.091, 2.693, 12.873], [1.422, 1.82, 12.646], [7.04, 8.724, 6.341], [5.752, 5.124, 13.111], [1.113, 0.308, 13.204], [8.46, 1.379, 8.522], [5.585, 3.018, 10.027], [1.056, 1.279, 15.638], [4.424, 7.41, 7.087], [8.546, 7.303, 11.777], [5.634, 8.903, 5.537], [6.286, 5.516, 11.633], [9.449, 3.4, 11.995], [9.16, 6.843, 7.88], [8.917, 5.226, 5.829], [3.124, 1.649, 10.196], [8.104, 7.484, 10.239], [3.354, 1.25, 7.018], [6.888, 8.104, 7.862], [8.085, 3.193, 12.855], [7.098, 3.296, 6.245], [4.581, 2.198, 6.506], [8.854, 0.055, 7.672], [2.554, 2.436, 13.635], [10.146, 7.293, 11.937], [1.863, 7.658, 7.964], [7.811, 5.87, 12.033], [5.75, 9.326, 10.519], [5.57, 0.309, 11.176], [8.114, 7.74, 5.594], [10.282, 0.822, 23.398], [6.144, 8.529, 13.724], [2.883, 2.213, 17.633], [7.473, 0.819, 23.448], [10.283, 4.324, 23.396], [9.029, 7.838, 19.744], [2.543, 2.57, 21.636], [5.038, 7.82, 23.399], [8.4, 5.288, 14.65], [6.349, 3.085, 14.746], [5.456, 2.636, 16.56], [1.077, 9.569, 23.025], [6.02, 7.314, 15.192], [4.743, 9.575, 19.166], [5.033, 0.827, 23.394], [6.101, 2.078, 18.554], [8.91, 0.821, 21.925], [6.111, 0.349, 12.721], [5.074, 6.07, 21.439], [3.956, 7.812, 19.778], [10.289, 7.822, 23.398], [2.321, 4.103, 15.938], [9.091, 4.244, 19.907], [5.03, 4.324, 23.4], [7.472, 4.32, 23.449], [5.068, 2.577, 21.439], [7.323, 1.192, 14.328], [6.327, 6.071, 23.025], [1.754, 5.806, 14.976], [3.662, 4.322, 21.923], [10.393, 2.818, 19.274], [8.153, 5.897, 19.213], [4.845, 5.963, 19.117], [7.793, 2.571, 21.635], [1.08, 6.071, 23.02], [4.138, 1.624, 15.532], [6.509, 9.843, 18.334], [1.295, 3.934, 18.692], [3.755, 0.853, 19.775], [10.319, 2.57, 21.441], [2.705, 7.872, 17.394], [6.603, 8.327, 16.81], [8.91, 4.321, 21.924], [7.929, 1.002, 18.085], [10.322, 9.569, 21.441], [2.224, 4.321, 23.446], [9.176, 9.901, 17.559], [10.144, 9.513, 19.308], [2.223, 0.82, 23.452], [7.479, 7.822, 23.45], [7.796, 9.57, 21.633], [6.323, 2.571, 23.023], [4.723, 4.282, 17.394], [7.133, 1.401, 16.295], [7.798, 6.072, 21.638], [6.33, 9.569, 23.023], [2.546, 9.571, 21.636], [5.073, 9.568, 21.442], [3.0, -0.509, 17.958], [10.323, 6.072, 21.438], [9.255, 2.374, 17.772], [3.666, 7.822, 21.925], [3.659, 0.821, 21.926], [8.983, 0.689, 19.84], [3.006, 6.028, 18.061], [2.549, 6.073, 21.631], [10.712, 6.516, 15.869], [1.073, 2.57, 23.025], [1.06, 0.861, 19.173], [8.915, 7.821, 21.926], [2.23, 7.819, 23.448], [3.934, 4.147, 19.755], [5.502, 3.203, 19.749], [3.784, 0.069, 13.88], [6.449, 4.688, 19.623], [11.251, 8.423, 17.914], [9.011, 6.022, 16.031], [6.511, 6.935, 18.405], [8.505, 7.704, 16.375], [10.041, 8.564, 16.548], [7.831, 8.357, 12.74], [4.066, 3.849, 13.265], [5.472, 6.693, 10.922], [2.786, 7.335, 15.531], [2.845, 4.161, 17.887], [2.457, 2.304, 15.62], [10.754, 9.289, 15.171], [8.7, 5.289, 17.53], [7.225, 4.363, 13.902], [6.614, 9.847, 15.11]]}, "run_times": ["melt and quench of 2 cells with the learned potential PET-MAD, 64 runs (162 atoms): 2,179 to 6,500 s each on 4 vCPUs (AMD EPYC, Intel Xeon).", "r²SCAN relaxation, 127 runs (162 atoms): 92 to 948 s each on 16 vCPUs (AMD EPYC, Intel Xeon).", "HSE06 single point, 4 runs (162 atoms): 328 to 1,134 s each on 16 vCPUs (AMD EPYC, Intel Xeon)."]}